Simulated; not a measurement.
{"title": "Si₂H₆(g) → SiH₃* + SiH₃*, at two top atoms that face each other across a trough (bare Si and bare Si) on otherwise H-covered Si(110)", "sort": "dissociative adsorption", "process": "epitaxy on Si from the vapour, or its doping, pretreatment or contamination", "equation": "Si₂H₆(g) → SiH₃* + SiH₃*", "surface": "H-covered Si(110): unreconstructed. Each dangling bond bears H, except at the reacting site. The site is two top atoms that face each other across a trough (Si and Si), which are bare. What it costs to uncover a site isn't counted. In the equation, * marks a group on the surface.", "molecules": ["disilane"], "series": [{"series": "dissociative adsorption, as the site changes (reaction: Si₂H₆(g) → SiH₃* + SiH₃*; crystal: Si; face: (110); cover of the other sites: H)", "what_changes": "the site", "here": "at two top atoms that face each other across a trough (bare Si and bare Si)"}, {"series": "dissociative adsorption, as the reaction changes (crystal: Si; face: (110); cover of the other sites: H; at two top atoms that face each other across a trough (bare Si and bare Si))", "what_changes": "the reaction", "here": "Si₂H₆(g) → SiH₃* + SiH₃*"}], "method": {"slab": "The slab has 5 atomic layers, and was built at the bulk's r²SCAN+rVV10 lattice constants. Its lowest layer is held, as is the underside's ending of H. The top's reconstruction and cover were chosen, and weren't tested against others. For this record DFT relaxed all but the 24 held atoms of the slab's 82 (Si₆₀H₂₂), in a periodic cell of 11.53 by 10.87 Å at 90° (1.25 nm²) that is 27.5 Å high.", "dft": "Plane-wave PAW DFT in our DFT code, with a cutoff of 510 eV (around which the plane waves fade out), a 2×2 mesh of k-points shifted from Γ by 0.5 and 0.5 of a step, Gaussian smearing of 0.02 eV and a dipole correction. Each gas is one molecule in a box, at the same cutoff. Structures were converged on r²SCAN+rVV10's own forces, to 0.03 eV/Å unless a doubt says otherwise, by our optimiser, in which a learned potential only chooses the next point. Each energy is then a single point with a search for lower electronic states, magnetic ones included. The values in HSE06-D3(BJ), rev-vdW-DF2 and RPBE are such single points on r²SCAN+rVV10's structures, and not those methods' own minima or saddles. RPBE has no dispersion term, so can put a state that dispersion binds, as it does a large adsorbed molecule, far too high.", "search": "Paths were searched with the potential PET-MAD (PET-MAD-S 1.6, learned from r²SCAN without spin), with D3(BJ) added. From 2 choices of reacting atoms it relaxed 101 poses with the bonds half made, tried to climb from 13 of them to saddles, and drove the bonds from 26 other starts, and found 4 paths, repeats included. 4 of the lowest paths were then tried in DFT. The record gives one that runs downhill from the gas if there is one, and otherwise the lowest, preferring those without side reactions. Each saddle has a negative curvature in DFT, and was followed down on both sides. A lower path, or another reaction altogether, may exist. Any barrier between the gas and the path's start wasn't searched for in DFT.", "zero_point_terms": "They are harmonic, from the vibrations of 20 atoms at and around the reacting bonds, with all the others held. Each is for r²SCAN+rVV10's own states, and needn't suit a method whose value is between others."}, "known_errors": ["This sort of step missed our check against measurements. Against 3 measured activation energies of hydrides' and HCl's sticking on Si(001) and Ge(001), with zero-point terms added and the lowest of our mechanisms for each, r²SCAN+rVV10 was off by 0.33 eV on average (98% of their mean size), and too low in each. On the same structures the error was 0.26 eV (77%) in HSE06-D3(BJ), 0.21 eV (62%) in rev-vdW-DF2, 0.19 eV (57%) in RPBE. An apparent activation energy of sticking is only a rough measure of the saddle's energy from the gas.", "In 94 random steps of this kind, a second search with two to four times the tries found a path more than 0.1 eV lower, or one with no barrier, in 6, where barriers averaged 1.0 eV. Six slower ones hadn't ended, and neither search can find a mechanism that wasn't among its routes.", "On our structures, mostly of non-metals, VASP's single points repeated 133 of r²SCAN+rVV10's barriers to 0.008 eV on average (1% of their mean size), and 159 reaction energies to 0.012 eV (1%). A finer k-mesh moved such values by under 0.01 eV on average (under 1%), and by 0.17 eV at most.", "Energies are electronic ones, extrapolated to no smearing, with no zero-point, thermal or entropy terms and no spin–orbit coupling. They hold for this slab and coverage, and the slab's size wasn't varied for this case."], "doubts": ["Some of these results are doubtful; see the notes after them."], "reacting_bonds": {"site_and_mechanism": "SiH₃ goes to a surface Si atom and SiH₃ to the other", "bonds_to_form": ["Si83–Si5", "Si84–Si8"], "bonds_to_break": ["Si83–Si84"]}, "outcome": "One saddle was found on the path.", "values": [{"quantity": "barrier", "definition": "The energy of the saddle less that of the path's start.", "eV": {"r²SCAN+rVV10": 0.48, "HSE06-D3(BJ)": 0.46, "rev-vdW-DF2": 0.34, "RPBE": 0.74}, "agreement": "The slab's 3 methods with dispersion span 0.14 eV, or 29% of r²SCAN+rVV10's value.", "zero_point_term_to_add_eV": {"r²SCAN+rVV10": -0.02}}, {"quantity": "saddle's energy from the gas", "definition": "The energy of the saddle less that of the reactants apart. It's negative where the saddle lies below the gas's level.", "eV": {"r²SCAN+rVV10": 0.22, "HSE06-D3(BJ)": 0.02, "rev-vdW-DF2": 0.05, "RPBE": 0.94}, "agreement": "The slab's 3 methods with dispersion agree on the sign, and span 0.20 eV, or 91% of r²SCAN+rVV10's value. RPBE, without dispersion, has the same sign as r²SCAN+rVV10.", "zero_point_term_to_add_eV": {"r²SCAN+rVV10": -0.02}}, {"quantity": "reverse barrier", "definition": "The energy of the saddle less that of the path's end.", "eV": {"r²SCAN+rVV10": 2.59, "HSE06-D3(BJ)": 2.65, "rev-vdW-DF2": 2.42, "RPBE": 2.52}, "agreement": "The slab's 3 methods with dispersion span 0.23 eV, or 9% of r²SCAN+rVV10's value.", "zero_point_term_to_add_eV": {"r²SCAN+rVV10": -0.09}}, {"quantity": "largest rise", "definition": "Each method's own largest rise from one state to a later one, between the reactants and the products, among the states that it calculated. In r²SCAN+rVV10 it's from the path's start to the saddle.", "eV": {"r²SCAN+rVV10": 0.48, "HSE06-D3(BJ)": 0.46, "rev-vdW-DF2": 0.34, "RPBE": 0.94}, "agreement": "The slab's 3 methods with dispersion span 0.14 eV, or 29% of r²SCAN+rVV10's value.", "zero_point_term_to_add_eV": {"r²SCAN+rVV10": -0.02}}, {"quantity": "adsorption energy", "definition": "The energy of the path's start less that of the reactants apart. It's negative where the gas binds, before it reacts. Only places near the reacting sites were searched.", "eV": {"r²SCAN+rVV10": -0.27, "HSE06-D3(BJ)": -0.44, "rev-vdW-DF2": -0.29, "RPBE": 0.2}, "agreement": "The slab's 3 methods with dispersion agree on the sign, and span 0.17 eV, or 63% of r²SCAN+rVV10's value. RPBE, without dispersion, has the opposite sign to r²SCAN+rVV10.", "zero_point_term_to_add_eV": {"r²SCAN+rVV10": 0.01}}, {"quantity": "reaction energy", "definition": "The energy of the path's end less that of the reactants apart. It's negative where the step releases energy. The product is the minimum in which this path ends, and may not be the lowest.", "eV": {"r²SCAN+rVV10": -2.38, "HSE06-D3(BJ)": -2.62, "rev-vdW-DF2": -2.37, "RPBE": -1.58}, "agreement": "The slab's 3 methods with dispersion agree on the sign, and span 0.25 eV, or 11% of r²SCAN+rVV10's value. RPBE, without dispersion, has the same sign as r²SCAN+rVV10.", "zero_point_term_to_add_eV": {"r²SCAN+rVV10": 0.08}}], "rate_constants": {"about": "log₁₀ of rates in s⁻¹ over one saddle at one site, by harmonic transition-state theory. Each takes its method's energies, and r²SCAN+rVV10's quantum vibrations of the atoms that the zero-point terms cover, with those under 50 cm⁻¹ raised to that. The spread is that of the methods with dispersion. It isn't the whole error, since tunnelling, other paths, anharmonic motion and the other atoms' entropy are left out. None is given where a barrier is too low for the theory, or from a molecule that the method binds by under 3kT. They haven't been checked against measurements, and aren't rates of growth or etching.", "tables": [{"of": "From the gas over the saddle. It's for a free site and an ideal gas at 1 Torr, and holds while adsorbed molecules mostly desorb again. None is given where they would mostly fill the site.", "rates": [{"celsius": 400, "log10_per_second": {"r²SCAN+rVV10": 0.3, "HSE06-D3(BJ)": 1.8, "rev-vdW-DF2": 1.6, "RPBE": -5.1}, "spread_in_decades": 1.5}, {"celsius": 600, "log10_per_second": {"r²SCAN+rVV10": 0.9, "HSE06-D3(BJ)": 2.0, "rev-vdW-DF2": 1.8, "RPBE": -3.3}, "spread_in_decades": 1.1}, {"celsius": 800, "log10_per_second": {"r²SCAN+rVV10": 1.3, "HSE06-D3(BJ)": 2.2, "rev-vdW-DF2": 2.0, "RPBE": -2.1}, "spread_in_decades": 0.9}, {"celsius": 1000, "log10_per_second": {"r²SCAN+rVV10": 1.6, "HSE06-D3(BJ)": 2.3, "rev-vdW-DF2": 2.2, "RPBE": -1.3}, "spread_in_decades": 0.7}]}, {"of": "From the path's start over the saddle. The molecule can desorb instead, so this doesn't rank gases by how readily they react.", "rates": [{"celsius": 400, "log10_per_second": {"r²SCAN+rVV10": 7.9, "HSE06-D3(BJ)": 8.1, "rev-vdW-DF2": 9.0, "RPBE": null}, "spread_in_decades": 1.1}, {"celsius": 600, "log10_per_second": {"r²SCAN+rVV10": 8.7, "HSE06-D3(BJ)": 8.8, "rev-vdW-DF2": 9.5, "RPBE": null}, "spread_in_decades": 0.8}, {"celsius": 800, "log10_per_second": {"r²SCAN+rVV10": null, "HSE06-D3(BJ)": 9.3, "rev-vdW-DF2": 9.9, "RPBE": null}}, {"celsius": 1000, "log10_per_second": {"r²SCAN+rVV10": null, "HSE06-D3(BJ)": 9.6, "rev-vdW-DF2": null, "RPBE": null}}]}, {"of": "Backwards from the path's end over the saddle.", "rates": [{"celsius": 400, "log10_per_second": {"r²SCAN+rVV10": -5.2, "HSE06-D3(BJ)": -5.6, "rev-vdW-DF2": -3.9, "RPBE": -4.6}, "spread_in_decades": 1.7}, {"celsius": 600, "log10_per_second": {"r²SCAN+rVV10": -0.8, "HSE06-D3(BJ)": -1.1, "rev-vdW-DF2": 0.2, "RPBE": -0.3}, "spread_in_decades": 1.3}, {"celsius": 800, "log10_per_second": {"r²SCAN+rVV10": 2.0, "HSE06-D3(BJ)": 1.7, "rev-vdW-DF2": 2.8, "RPBE": 2.3}, "spread_in_decades": 1.1}, {"celsius": 1000, "log10_per_second": {"r²SCAN+rVV10": 3.9, "HSE06-D3(BJ)": 3.7, "rev-vdW-DF2": 4.5, "RPBE": 4.2}, "spread_in_decades": 0.8}]}]}, "notes": ["HSE06-D3(BJ)'s values are less sure, since the program warned of the saddle (dispersion reference change)."], "states": {"about": "All of these are r²SCAN+rVV10's, unless a key names another method. An atom's number is its place in the cell, and a bonded neighbour is any atom within about 1.3 times the sum of the covalent radii, which at a saddle can be a mere contact. Energies count from the surface before the step, with any arriving gas far away. An imaginary wavenumber is from DFT's curvature along a direction that the optimiser's model gave, so its size is a lower limit. Stiff vibrations are the harmonic ones above 1300 cm⁻¹, of the atoms around the reacting bonds alone. Bader's charges are left out where their basins were doubtful, and on a slab with covalent bonds between like atoms, where their signs can mislead. Löwdin's are on another scale, and are too positive by the electrons that their orbitals miss, as their mean shows. Atoms' moments are Hirshfeld's. A slab's gap and edges are those of the whole thin slab at its k-points, surface states and underside included, so they aren't the material's own. Those points omit Γ, so they can overstate even the slab's gap, and serve only to compare states. Where a molecule has no bound empty level, its LUMO is a state of its box. The dipole is the whole cell's, and is positive where its positive end is on top.", "in_order": [{"state": "the surface before the step", "is": "a minimum", "stiff_vibrations_per_cm": [2148, 2149, 2152, 2157], "bonded_neighbours_Å": {"Si5": "Si2 2.33, Si17 2.33, Si3 2.33", "Si8": "Si11 2.33, Si20 2.33, Si10 2.33"}, "loewdin_charges_e": {"Si5": 0.02, "Si8": 0.02, "mean of all atoms": 0.04}, "moments_muB": {"cell": 0.0, "Si8": -0.57, "Si5": 0.57}, "gap_eV": {"r²SCAN+rVV10": 1.21, "HSE06-D3(BJ)": 1.55}, "band_edges_from_the_vacuum_eV": {"r²SCAN+rVV10": {"highest_filled": -5.09, "lowest_empty": -3.88}, "HSE06-D3(BJ)": {"highest_filled": -5.27, "lowest_empty": -3.73}}, "dipole_e_Å": -0.02}, {"state": "the arriving gas", "is": "a molecule of Si₂H₆", "lengths_Å": {"Si83–Si84": 2.34}, "stiff_vibrations_per_cm": [2209, 2214, 2215, 2216, 2224, 2225], "bonded_neighbours_Å": {"Si83": "H88 1.48, H89 1.48, H90 1.48, Si84 2.34", "Si84": "H87 1.48, H86 1.48, H85 1.48, Si83 2.34"}, "loewdin_charges_e": {"Si83": 0.4, "Si84": 0.4, "mean of all atoms": 0.05}, "homo_lumo_gap_eV": {"r²SCAN+rVV10": 7.19, "HSE06-D3(BJ)": 7.45}}, {"state": "the path's start", "is": "a minimum", "energy_eV": -0.27, "lengths_Å": {"Si83–Si5": 3.79, "Si84–Si8": 4.18, "Si83–Si84": 2.34}, "bonded_neighbours_Å": {"Si5": "Si2 2.33, Si17 2.33, Si3 2.33", "Si8": "Si11 2.33, Si20 2.33, Si10 2.33", "Si83": "H89 1.49, H88 1.49, H90 1.49, Si84 2.34", "Si84": "H87 1.48, H86 1.49, H85 1.49, Si83 2.34"}, "loewdin_charges_e": {"Si5": 0.01, "Si8": 0.02, "Si83": 0.37, "Si84": 0.38, "mean of all atoms": 0.04}, "moments_muB": {"cell": 0.0, "Si8": -0.55, "Si5": 0.53}, "gap_eV": {"r²SCAN+rVV10": 1.13, "HSE06-D3(BJ)": 1.47}, "dipole_e_Å": -0.02}, {"state": "the saddle", "is": "a saddle", "energy_eV": 0.22, "lengths_Å": {"Si83–Si5": 2.75, "Si84–Si8": 2.96, "Si83–Si84": 2.44}, "angles_deg": {"Si84–Si83–Si5": 79, "Si83–Si84–Si8": 144}, "imaginary_wavenumber_per_cm": 271, "bonded_neighbours_Å": {"Si5": "Si3 2.33, Si2 2.34, Si17 2.37, Si83 2.75", "Si8": "Si11 2.33, Si10 2.33, Si20 2.34", "Si83": "H89 1.49, H88 1.49, H90 1.51, Si84 2.44, Si5 2.75", "Si84": "H87 1.47, H86 1.48, H85 1.49, Si83 2.44"}, "loewdin_charges_e": {"Si5": -0.01, "Si8": 0.06, "Si83": 0.33, "Si84": 0.37, "mean of all atoms": 0.04}, "moments_muB": {"cell": 0.0, "Si8": -0.32, "Si5": 0.25}, "gap_eV": {"r²SCAN+rVV10": 0.82, "HSE06-D3(BJ)": 1.11}, "dipole_e_Å": -0.04}, {"state": "the path's end", "is": "a minimum", "energy_eV": -2.38, "lengths_Å": {"Si83–Si5": 2.34, "Si84–Si8": 2.35, "Si83–Si84": 3.82}, "bonded_neighbours_Å": {"Si5": "Si3 2.34, Si83 2.34, Si2 2.35, Si17 2.36", "Si8": "Si10 2.34, Si84 2.35, Si11 2.35, Si20 2.37", "Si83": "H89 1.48, H90 1.48, H88 1.49, Si5 2.34", "Si84": "H86 1.48, H87 1.48, H85 1.49, Si8 2.35"}, "loewdin_charges_e": {"Si5": -0.02, "Si8": -0.02, "Si83": 0.4, "Si84": 0.4, "mean of all atoms": 0.04}, "gap_eV": {"r²SCAN+rVV10": 2.04, "HSE06-D3(BJ)": 2.47}, "dipole_e_Å": -0.03}]}, "structures": {"about": "Positions in Å of the reacting groups and the atoms that hold them, with the vacuum along +z. The slab is periodic in its plane, so two bonded atoms may be printed a cell apart. The minima and saddles are r²SCAN+rVV10's.", "the path's start": "Si2 3.84 1.38 14.90; Si3 7.69 1.38 14.89; Si5 5.76 2.68 14.82; Si8 3.84 6.83 14.82; Si10 1.92 8.14 14.89; Si11 5.77 8.13 14.90; Si17 5.77 4.09 12.96; Si20 3.84 5.43 12.96; Si83 6.44 3.04 18.53; Si84 4.90 4.79 18.31; H85 4.13 4.94 19.58; H86 5.60 6.07 18.03; H87 3.93 4.53 17.21; H88 5.79 1.74 18.23; H89 7.60 3.21 17.62; H90 6.94 3.00 19.93", "the saddle": "Si2 3.84 1.36 14.90; Si3 7.69 1.33 14.87; Si5 5.78 2.67 14.95; Si8 3.85 6.90 14.81; Si10 1.91 8.17 14.89; Si11 5.79 8.19 14.86; Si17 5.77 4.07 13.05; Si20 3.85 5.44 12.99; Si83 5.93 3.15 17.66; Si84 4.43 4.95 16.96; H85 3.50 5.45 18.00; H86 5.54 5.90 16.74; H87 3.66 4.46 15.80; H88 5.60 1.70 17.71; H89 7.39 3.40 17.49; H90 5.69 3.58 19.09", "the path's end": "Si2 3.85 1.31 14.85; Si3 7.71 1.31 14.82; Si5 5.78 2.63 14.92; Si8 3.82 6.88 14.92; Si10 1.90 8.21 14.82; Si11 5.76 8.20 14.85; Si17 5.77 4.08 13.05; Si20 3.84 5.43 13.05; Si83 5.85 3.18 17.19; Si84 3.73 6.35 17.20; H85 3.32 7.65 17.81; H86 5.06 6.00 17.76; H87 2.72 5.33 17.58; H88 6.25 1.88 17.81; H89 6.83 4.21 17.59; H90 4.50 3.51 17.72"}, "notes_on_the_results": {"doubts": ["One of the potential's lowest adsorbed complexes reacted as DFT relaxed it, by this step or another, so there may be a way with no barrier, or a deeper well before the saddle."]}, "run_times": ["relaxations with the learned potential PET-MAD and D3(BJ) (82 atoms): 25 s on 8 vCPUs (AMD EPYC).", "r²SCAN+rVV10 relaxation in our DFT code, with the learned potential PET-MAD choosing the steps, 8 runs (82 to 90 atoms): 34 to 461 s each on 16 vCPUs (AMD EPYC).", "r²SCAN+rVV10 single point in our DFT code, with a search for lower electronic states, 11 runs (82 to 90 atoms): 74 to 235 s each on 16 vCPUs (AMD EPYC, Intel Xeon).", "search for the step's paths with the learned potential PET-MAD and D3(BJ) (90 atoms): 4,962 s on 16 vCPUs (AMD EPYC).", "r²SCAN+rVV10 relaxation of a molecule in our DFT code, with the learned potential PET-MAD choosing the steps (8 atoms): 16 s on 8 vCPUs (AMD EPYC).", "r²SCAN+rVV10 single point of a molecule in our DFT code, with a search for lower electronic states (8 atoms): 25 s on 8 vCPUs (AMD EPYC).", "r²SCAN+rVV10 search for saddles and their ends in our DFT code, with the learned potential PET-MAD choosing the steps (90 atoms): 2,221 s on 16 vCPUs (AMD EPYC).", "rev-vdW-DF2 single point of a molecule in our DFT code, with a search for lower electronic states (8 atoms): 11 s on 8 vCPUs (AMD EPYC).", "RPBE single point of a molecule in our DFT code, with a search for lower electronic states (8 atoms): 6 s on 8 vCPUs (AMD EPYC).", "HSE06-D3(BJ) single point of a molecule in our DFT code, with a search for lower electronic states (8 atoms): 13 s on 8 vCPUs (AMD EPYC).", "rev-vdW-DF2 single point in our DFT code, with a search for lower electronic states (82 atoms): 79 s on 16 vCPUs (AMD EPYC).", "RPBE single point in our DFT code, with a search for lower electronic states (82 atoms): 82 s on 16 vCPUs (AMD EPYC).", "HSE06-D3(BJ) single point in our DFT code, with a search for lower electronic states (82 atoms): 15 s on one H200.", "rev-vdW-DF2 single points on 3 structures in our DFT code, with a search for lower electronic states (90 atoms): 266 s on 16 vCPUs (AMD EPYC).", "RPBE single points on 3 structures in our DFT code, with a search for lower electronic states (90 atoms): 285 s on 16 vCPUs (AMD EPYC).", "HSE06-D3(BJ) single points on 3 structures in our DFT code, with a search for lower electronic states (90 atoms): 53 s on one H200.", "r²SCAN+rVV10 force constants by finite differences in our DFT code, 4 runs (82 to 90 atoms): 913 to 4,955 s each on 16 vCPUs (AMD EPYC).", "r²SCAN+rVV10 force constants by finite differences in our DFT code (8 atoms): 80 s on 8 vCPUs (AMD EPYC)."]}